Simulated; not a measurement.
{"formula": "Na2MgZnBi2", "space_group": "Ibam", "property": "band gap", "method": {"name": "HSE06, without phonons or spin–orbit coupling, but for the values that name the coupling", "program": "dft", "known_error": "In our tests on 56 compounds of Tl, Pb or Bi, HSE06 without spin–orbit coupling missed the measured gap by 0.5 eV on average, and was usually too wide."}, "notes": ["The change that spin–orbit coupling makes to the gap is from HSE06 made self-consistent with it.", "In our tests on 16 gaps under 4 eV, HSE06 with the coupling was 0.2 eV narrower than measured on average, and it can be 1 eV narrower in an ionic crystal."], "caution": "Some of these results are doubtful; see the notes after them.", "structure": {"cell": {"a": 6.389, "b": 15.318, "c": 6.576}, "sites": [["Na", "8j", 0.2471, 0.327, 0], ["Mg", "4a", 0, 0, 0.25], ["Zn", "4b", 0.5, 0, 0.25], ["Bi", "8j", 0.2402, 0.6155, 0]], "relaxed_in": "r²SCAN+rVV10", "starting_structure": "a calculated one from the Alexandria database"}, "values": {"band_gap_eV": 0.47, "gap_type": "direct", "valence_top_at": "Γ", "conduction_bottom_at": "Γ", "least_direct_gap_eV": 0.47, "band_gap_with_spin_orbit_eV": 0.0}, "ground_state": {"method": "r²SCAN+rVV10", "program": "dft", "energy_above_hull_meV_per_atom": 9, "band_gap_eV": 0.41, "band_gap_with_spin_orbit_eV": 0.0, "magnetic_order": "none"}, "notes_on_the_results": {"notes": ["With the coupling, any gap is under 0.05 eV."]}, "run_times": {"this_property": ["HSE06 single point with band energies, 3 runs (12 atoms): from 12 s (48 k-points, bands at 3 k-points) to 22 s (16 k-points, bands at 2 k-points) on 16 vCPUs, summing to 50 s.", "HSE06+SOC single point (12 atoms, 32 k-points): 3.0 min on 16 vCPUs (Intel Xeon).", "HSE06+SOC single point with band energies, 2 runs (12 atoms, 32 k-points, bands at 5 k-points): 94 s to 1.9 min each on 32 vCPUs (Intel Xeon).", "Together these used 2.9 vCPU-hours."]}}